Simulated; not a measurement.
{"fragment": "Si(CH3)3", "formula": "SiC3H9", "face": "Cu(111)", "about": "Part of a network of reactions for the thermal atomic layer deposition of Cu on itself. The slab was cut from the crystal at rev-vdW-DF2's lattice (a = 3.608 Å), and is 6.2 Å thick, with its lowest 50% of atoms held. In rev-vdW-DF2's tests of this slab with Cl, CO and an adatom, a finer k-mesh than the energies' moved an energy of adsorption by up to 0.02 eV (1.4%), a wider cell (where the site was the same) by 0.03 eV (2.2%), and more held layers by 0.04 eV (3.0%), where the percentages are of those energies' mean size.", "method": "Plane-wave PAW DFT. rev-vdW-DF2 made the structures and vibrations, from starts that learned potentials proposed, and r²SCAN+rVV10, optB88-vdW and RPBE are single points on those structures. optB88-vdW is close kin to rev-vdW-DF2, so their agreement shows little, and RPBE has no dispersion, so it binds large fragments too weakly. A star marks what is adsorbed. Each fragment is alone in its cell on a clean face, where a film that grows is crowded and rough. Energies are electronic, with no zero-point energy unless they say so. The slab is Cu64, with its lowest 32 atoms held, in a cell of 0.90 nm² by 22.5 Å, with a dipole correction. Its k-mesh is 2×2 shifted for structures and 4×4 shifted for energies, which are extrapolated from a Gaussian smearing of 0.2 eV. Each energy had a search for lower electronic states. rev-vdW-DF2's also tested for a magnet, and the other methods have spin only where it found one. Free molecules and solids were relaxed in rev-vdW-DF2 too, in cells and meshes of their own, and each method has one cutoff for them and the slab. Atoms count as bonded within 1.22 times the sum of their covalent radii plus 0.1 Å, and hollows of different stacking aren't told apart. Wavenumbers are with the slab held still, so by the reduced mass the stretch of a bond to one of its atoms is too low, by up to about half where that atom is much the lighter.", "search": "The learned potential PET-MAD relaxed 112 starts, which were made by docking it at random sites. It then tried 64 changes to the lowest. Another learned potential relaxed 144 more starts. DFT relaxed 5 of the proposed structures.", "known_errors": ["Against 9 binding energies of H, O and small molecules on Ru, Rh and Ir, derived from measurements, the mean absolute error was 0.33 eV (29% of the mean size) in rev-vdW-DF2, 0.49 (43%) in r²SCAN+rVV10, 0.33 (29%) in optB88-vdW and 0.29 (25%) in RPBE. In rev-vdW-DF2, all of them were too strong. RPBE's error is mostly that of NH₃ and two alkanes, which it binds too weakly or not at all. In rev-vdW-DF2, 7 differences between them of over 0.2 eV (0.61 on average) were 25% off, and 100% had the right sign. So rev-vdW-DF2 missed our pass mark (0.2 eV and 25%, with differences under 50% off and 85% right in sign). Trends between faces are barely tested. No measured case had a halogen, a precursor or a large ligand, or was on Mo or a compound.", "A random 75 early fragments were searched again, about three times as hard and from another seed. In rev-vdW-DF2 that found a state over 0.1 eV lower (3% of a mean formation energy) in 6 of them, by at most 0.8 eV. The larger ones among them had had about 50 to 65 starts on PET-MAD, where later ones have 112."], "formation_energy_eV": {"reaction": "3 CH4(g) + SiH4(g) → Si(CH3)3* + 3.5 H2(g)", "rev-vdW-DF2": 0.19, "r²SCAN+rVV10": 0.03, "optB88-vdW": 0.16, "RPBE": 1.42, "range": "1.39 eV, 309% of their mean size (0.16 eV without RPBE)", "signs": "too near zero to tell"}, "in_rev-vdW-DF2": {"bonded": "Si to 3 Cu", "bonds_to_the_slab_Å": {"Si5–Cu(s)": [2.62, 2.62, 2.64]}, "own_bonds_Å": {"C1–Si5": 1.9, "Si5–C6": 1.9, "Si5–C10": 1.9}, "bader_charge_e": 0.04, "bader_charges_e": {"C1": -0.69, "Si5": 2.03, "C6": -0.69, "C10": -0.69}, "work_function_eV": {"clean": 5.02, "with_it": 4.48}, "d_band_centre_of_the_bonded_atoms_when_clean_eV": -2.44, "largest_move_of_a_slab_atom_Å": 0.07, "wavenumbers_cm-1": "30 34 44 131 134 139 172 179 182 222 225 270 586 652 652 678 702 704 817 831 832 1216 1217 1233 1380 1391 1391 1394 1395 1411 2905 2905 2906 2986 2987 2989 3014 3015 3016", "structure_Å": "C1 0.00 0.00 3.03; H2 -0.06 -1.07 2.76; H3 0.14 0.07 4.12; H4 -0.96 0.47 2.77; Si5 1.50 0.88 2.25; C6 1.48 2.62 3.03; H7 1.49 2.46 4.12; H8 0.58 3.20 2.77; H9 2.36 3.22 2.77; C10 3.01 0.03 3.03; H11 3.08 -1.04 2.77; H12 2.87 0.11 4.12; H13 3.96 0.52 2.77; Cu(s) 2.76 0.16 0.05; Cu(s) 1.51 2.32 0.05; Cu(s) 0.26 0.15 0.05"}, "run_times": ["a search for a fragment's poses with the learned potential PET-MAD (77 atoms): 472 s on 16 vCPUs (AMD EPYC).", "relaxations with a learned potential, and not DFT (77 atoms): 22 s on one shared H100.", "rev-vdW-DF2 relaxation of a slab, 6 runs (64 to 77 atoms): 33 to 541 s each on 16 vCPUs (AMD EPYC, Intel Xeon).", "rev-vdW-DF2 single point on a slab, with a search for lower electronic states, 3 runs (64 to 77 atoms): 61 to 339 s each on 16 vCPUs (AMD EPYC, Intel Xeon).", "r²SCAN+rVV10 single point on a slab, with a search for lower electronic states, 2 runs (64 to 77 atoms): 156 to 258 s each on 16 vCPUs (AMD EPYC, Intel Xeon).", "optB88-vdW single point on a slab, with a search for lower electronic states, 2 runs (64 to 77 atoms): 51 to 61 s each on 16 vCPUs (AMD EPYC).", "RPBE single point on a slab, with a search for lower electronic states, 2 runs (64 to 77 atoms): 42 to 65 s each on 16 vCPUs (AMD EPYC).", "rev-vdW-DF2 force constants of an adsorbate by finite differences in the DFT code, 3 runs (77 atoms): 378 to 1,026 s each on 16 vCPUs (AMD EPYC, Intel Xeon)."]}